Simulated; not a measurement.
{"formula": "Cr2Ni9Rh", "space_group": "P4/mmm", "property": "magnetocrystalline anisotropy and orbital moments", "method": {"name": "r²SCAN with spin–orbit coupling, in the projected form, by second variation, summed by tetrahedra, without the spins' canting", "program": "dft", "known_error": "On 20 ferromagnetic metals in our tests, given their measured structures and orders, it had the measured easy direction for 16 and the anisotropy constant within a factor of two for 10, but another order can reverse its sign. r²SCAN has no unique form for spins that can tilt. On 60 random magnets with small cells, in the DFT code but with smearing, older PAW data and coarser k-meshes, the spin–orbit part in its multicollinear form, which we trust less, differed from the projected form's by a median of 21%, and had the other sign for 6."}, "notes": ["The anisotropy is for 0 K, and includes the dipolar energy. We haven't tested the orbital moments against measurements.", "An element's sites are numbered as they come in the structure.", "The remaining notes are on the crystal's structure and ground state.", "r²SCAN puts the magnetic metals Cr, Fe and Co too low in energy beside many of their compounds, so one that has been made can seem unstable, most of all where that element is among its competing phases.", "r²SCAN can give a metal moments that are too large, or that the real one lacks, and can choose the wrong order."], "caution": "Some of these results are doubtful; see the notes after them.", "structure": {"cell": {"a": 3.556, "c": 10.717}, "sites": [["Cr", "2g", 0, 0, 0.3374], ["Ni", "1c", 0.5, 0.5, 0], ["Ni", "2e", 0, 0.5, 0.5], ["Ni", "2h", 0.5, 0.5, 0.3339], ["Ni", "4i", 0, 0.5, 0.1679], ["Rh", "1a", 0, 0, 0]], "relaxed_in": "r²SCAN", "starting_structure": "a calculated one from the Alexandria database"}, "values": {"anisotropy_constant_MJ_per_m3": -0.26, "anisotropy_energy_meV_per_magnetic_atom": -0.025, "easy_plane_at_right_angles_to": "c", "direction_is_clear_of_the_k_point_error": false, "spin_magnetisation_T": 1.09, "orbital_moments_μB": {"spins along c": {"Cr": 0.005, "Ni1": 0.058, "Ni2": 0.022, "Ni3": 0.018, "Ni4": 0.048, "Rh": 0.077}, "spins along a": {"Cr": 0.008, "Ni1": 0.062, "Ni2": 0.014, "Ni3": 0.028, "Ni4": 0.043, "Rh": 0.091}}}, "ground_state": {"method": "r²SCAN", "program": "dft", "energy_above_hull_meV_per_atom": 64, "magnetic_order": "ferromagnetic"}, "notes_on_the_results": {"notes": ["Spin–orbit coupling is added to the collinear state by second variation. In r²SCAN the spin moments within atomic spheres are Cr 2.71, Ni1 0.94, Ni2 0.51, Ni3 0.61, Ni4 0.82, Rh 0.98 μB. The magnetic atoms are taken to be those of Cr, Ni1, Ni3 and Ni4.", "The spins come out lying in the plane at right angles to c. Along c they cost 0.0247 meV per magnetic atom more, so K = −0.263 MJ/m³, to within about 0.154 from the k-points and how they are summed. K is too near its error, so which direction is easier isn't settled.", "In meV per magnetic atom, the energy along a less that along c is made of −0.053 from spin–orbit coupling in second variation with smearing, +0.029 from removing the smearing and −0.001 from the dipolar fields between the atoms (without a sample's shape). Half the change in each element's spin–orbit energy is Cr +0.005, Ni +0.034, Rh −0.091. That splits what two elements cause together equally between them, and would add up to the first part if second order were exact. The shares leave out what removing the smearing adds, so they are at best a rough guide to which element causes the anisotropy.", "Orbital moments are means over a site's atoms, projected on orthogonalised (Löwdin) atomic orbitals, in second variation, and positive where parallel to the atom's spin.", "The anisotropy field 2|K|/M would be 0.61 T, but no field, magnetic hardness or energy product is given as a value, since K's sign isn't settled.", "The dipolar part is summed over the spin density of the run without spin–orbit coupling. It leaves out each atom's field on itself, taking an atom to be all the points that lie nearest to it.", "In its projected form, r²SCAN sees the spin density only along the direction that is being tested, so a tilt of the spins away from that direction has no exchange field. Symmetry lets the spins cant when they lie along some of these directions. The projected form leaves out the energy of that canting, which can exceed the whole anisotropy, and reverse its sign.", "The finest k-mesh has 7,776 points. The directions' energies are summed on it by tetrahedra, which have no smearing but converge more slowly with the k-mesh. The density, the spin and orbital moments and the elements' shares have a Gaussian smearing of 0.1 eV. The PAW data and the cutoff, of 528 eV, are the defaults of the DFT code.", "The remaining notes are on the crystal's structure and ground state.", "The ground state leaves out spin–orbit coupling, which is strong on Rh, and can change or remove the moments, and with them the order and any gap."]}, "run_times": {"this_property": ["r²SCAN single point (12 atoms, 288 k-points, spin-polarised): 60 s on 4 vCPUs (Intel Xeon).", "NumPy and SciPy, dipolar sum over the spin density: 9 s on 4 vCPUs (Intel Xeon).", "r²SCAN single point with force-theorem magnetic anisotropy, continued from the converged state, 2 runs (12 atoms, 288 k-points, spin-polarised): 5.8 min (2,304-point k-mesh for the non-self-consistent bands) and 13 min (7,776-point k-mesh for the non-self-consistent bands) on 4 vCPUs (Intel Xeon).", "Together these used 79 vCPU-minutes."]}}